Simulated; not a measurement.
{"formula": "Hf2ZrPd2", "space_group": "P4/mbm", "property": "plasma frequency and Fermi velocity", "method": {"name": "r²SCAN", "program": "The DFT code and BoltzTraP2 26.3.1", "known_error": "In our tests on 28 metals, its plasma frequencies missed the measured ones by 13% in the median and were mostly too high, most of all in the magnets Fe and FeSn, at 1.7 and 2.6 times the measured."}, "notes": ["BoltzTraP2 interpolated the bands from 714 irreducible k-points. The sums over the Fermi surface are at 300 K, without spin–orbit coupling. The plasma frequency is Drude's, unscreened. All electrons are taken to have one mean free path λ, which isn't calculated. Correlations that make electrons heavier are left out."], "values": {"plasma_frequency_eV": 2.52, "rms_fermi_velocity_1e5_m_per_s": 2.54, "resistivity_times_mean_free_path_1e-16_ohm_m2": 21.7, "lowest_plasma_frequency_eV": 2.28, "highest_plasma_frequency_eV": 2.95, "resistivity_times_mean_free_path_along_best_axis_1e-16_ohm_m2": 16.4, "resistivity_times_mean_free_path_along_worst_axis_1e-16_ohm_m2": 25.8}, "structure": {"cell": {"a": 7.691, "c": 3.282}, "sites": [["Hf", "4g", 0.1682, 0.6682, 0], ["Zr", "2b", 0, 0, 0.5], ["Pd", "4h", 0.3719, 0.8719, 0.5]], "relaxed_in": "r²SCAN", "starting_structure": "a calculated one from the Alexandria database"}, "ground_state": {"method": "r²SCAN", "program": "dft", "energy_above_hull_meV_per_atom": 68, "magnetic_order": "none"}, "notes_on_the_results": {"notes": ["The plasma frequency is 2.28 eV in the ab plane and 2.95 along c, with a root mean square of 2.52. On their own k-mesh, these sums have 0.73 states per eV and atom at the Fermi level.", "The resistivity times λ is 25.8 × 10⁻¹⁶ Ω m² in the ab plane and 16.4 along c, with a harmonic mean of 21.7."]}, "run_times": {"this_property": ["r²SCAN single point with band energies (10 atoms, 216 k-points, bands at 54 k-points): 37 s on 4 vCPUs (Intel Xeon).", "r²SCAN single point with band energies, 6 runs (10 atoms, 216 k-points): from 12 s (bands at 120 k-points) to 54 s (bands at 320 k-points) on 16 vCPUs (Intel Xeon), summing to 3.2 min.", "BoltzTraP2, band interpolation and Boltzmann transport, 4 runs (10 atoms, 10 bands): from 3 s (54 irreducible k-points) to 6 s (714 irreducible k-points) on 4 vCPUs, summing to 17 s.", "Together these used 55 vCPU-minutes."]}}